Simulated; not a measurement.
{"formula": "Pb6(BAs4O16)(AsO4)", "space_group": "P-4", "property": "infrared spectrum", "method": {"name": "r²SCAN, from the harmonic vibrations at Γ and the Born charges", "program": "dft", "known_error": "In our tests of r²SCAN on 200 measured infrared and Raman lines of 41 crystals, half of the frequencies were within 1.6% and nine in ten within 7%, soft ones worst, but no intensity was compared with a measurement."}, "notes": ["By symmetry, the optical modes are 22A, seen in Raman spectra alone; and 23B + 24E, seen in both Raman and infrared spectra.", "Only a few kinds of bond are examined in naming a mode's motion, so it may also stretch others.", "The lines are at their harmonic, transverse frequencies. Stability away from Γ wasn't calculated. Intensities are areas, averaged over directions and for a mole of the formula as it's written. A relative one has the largest as 100, and is null where symmetry forbids the line. Brackets give the direction of the field that is absorbed. Only the main shares of the kinetic energy are given.", "The values leave out spin–orbit coupling.", "The remaining notes are on the crystal's structure and ground state.", "The gap in r²SCAN is typically 20 to 30% too narrow, by our tests.", "With spin–orbit coupling a gap in r²SCAN is usually too narrow, so it needn't be nearer the real one than the gap without."], "caution": "Some of these results are doubtful; see the notes after them.", "values": {"infrared_active_lines": 47, "strongest_line_cm-1": 771, "its_intensity_km_per_mol": 4211, "total_intensity_km_per_mol": 23710, "highest_polar_longitudinal_frequency_cm-1": 1009, "lines": [{"frequency_cm-1": 20, "symmetry": "E (⊥ c)", "relative_intensity": 5, "raman_active": true, "kinetic_energy": "Pb 53%, O 36%"}, {"frequency_cm-1": 38, "symmetry": "E (⊥ c)", "relative_intensity": 0, "raman_active": true, "kinetic_energy": "Pb 78%"}, {"frequency_cm-1": 46, "symmetry": "A", "relative_intensity": null, "raman_active": true, "kinetic_energy": "Pb 98%"}, {"frequency_cm-1": 49, "symmetry": "B (∥ c)", "relative_intensity": 1, "raman_active": true, "kinetic_energy": "Pb 87%"}, {"frequency_cm-1": 50, "symmetry": "E (⊥ c)", "relative_intensity": 1, "raman_active": true, "kinetic_energy": "Pb 77%"}, {"frequency_cm-1": 58, "symmetry": "B (∥ c)", "relative_intensity": 4, "raman_active": true, "kinetic_energy": "Pb 71%"}, {"frequency_cm-1": 60, "symmetry": "A", "relative_intensity": null, "raman_active": true, "kinetic_energy": "Pb 69%, O 21%"}, {"frequency_cm-1": 61, "symmetry": "E (⊥ c)", "relative_intensity": 0, "raman_active": true, "kinetic_energy": "Pb 74%, O 18%"}, {"frequency_cm-1": 71, "symmetry": "A", "relative_intensity": null, "raman_active": true, "kinetic_energy": "Pb 86%"}, {"frequency_cm-1": 76, "symmetry": "E (⊥ c)", "relative_intensity": 4, "raman_active": true, "kinetic_energy": "Pb 59%, O 25%, As 16%"}, {"frequency_cm-1": 80, "symmetry": "B (∥ c)", "relative_intensity": 0, "raman_active": true, "kinetic_energy": "Pb 66%, As 18%"}, {"frequency_cm-1": 85, "symmetry": "A", "relative_intensity": null, "raman_active": true, "kinetic_energy": "Pb 91%"}, {"frequency_cm-1": 91, "symmetry": "E (⊥ c)", "relative_intensity": 8, "raman_active": true, "kinetic_energy": "O 62%, Pb 29%", "motion": "stretches Pb–O"}, {"frequency_cm-1": 93, "symmetry": "B (∥ c)", "relative_intensity": 12, "raman_active": true, "kinetic_energy": "Pb 51%, O 31%, As 18%"}, {"frequency_cm-1": 98, "symmetry": "A", "relative_intensity": null, "raman_active": true, "kinetic_energy": "O 50%, Pb 34%, As 16%"}, {"frequency_cm-1": 99, "symmetry": "E (⊥ c)", "relative_intensity": 9, "raman_active": true, "kinetic_energy": "O 55%, Pb 23%, As 21%"}, {"frequency_cm-1": 106, "symmetry": "B (∥ c)", "relative_intensity": 3, "raman_active": true, "kinetic_energy": "O 54%, As 31%", "motion": "bends BAs₄O₁₆ groups"}, {"frequency_cm-1": 112, "symmetry": "E (⊥ c)", "relative_intensity": 19, "raman_active": true, "kinetic_energy": "O 50%, As 29%, Pb 21%"}, {"frequency_cm-1": 117, "symmetry": "B (∥ c)", "relative_intensity": 0, "raman_active": true, "kinetic_energy": "O 44%, Pb 28%, As 27%", "motion": "bends BAs₄O₁₆ groups"}, {"frequency_cm-1": 117, "symmetry": "A", "relative_intensity": null, "raman_active": true, "kinetic_energy": "O 59%, As 33%", "motion": "turns BAs₄O₁₆ groups"}, {"frequency_cm-1": 124, "symmetry": "A", "relative_intensity": null, "raman_active": true, "kinetic_energy": "O 69%, As 30%", "motion": "bends BAs₄O₁₆ groups"}, {"frequency_cm-1": 126, "symmetry": "E (⊥ c)", "relative_intensity": 1, "raman_active": true, "kinetic_energy": "O 47%, As 43%"}, {"frequency_cm-1": 129, "symmetry": "B (∥ c)", "relative_intensity": 0, "raman_active": true, "kinetic_energy": "O 82%", "motion": "bends BAs₄O₁₆ groups"}, {"frequency_cm-1": 148, "symmetry": "A", "relative_intensity": null, "raman_active": true, "kinetic_energy": "O 89%", "motion": "turns AsO₄ groups"}, {"frequency_cm-1": 161, "symmetry": "A", "relative_intensity": null, "raman_active": true, "kinetic_energy": "O 58%, As 41%", "motion": "bends BAs₄O₁₆ groups"}, {"frequency_cm-1": 162, "symmetry": "E (⊥ c)", "relative_intensity": 2, "raman_active": true, "kinetic_energy": "O 92%", "motion": "bends BAs₄O₁₆ groups"}, {"frequency_cm-1": 167, "symmetry": "B (∥ c)", "relative_intensity": 4, "raman_active": true, "kinetic_energy": "O 50%, As 45%", "motion": "shifts AsO₄ groups"}, {"frequency_cm-1": 197, "symmetry": "E (⊥ c)", "relative_intensity": 3, "raman_active": true, "kinetic_energy": "O 81%", "motion": "turns AsO₄ groups"}, {"frequency_cm-1": 231, "symmetry": "A", "relative_intensity": null, "raman_active": true, "kinetic_energy": "O 85%", "motion": "bends BAs₄O₁₆ groups"}, {"frequency_cm-1": 231, "symmetry": "E (⊥ c)", "relative_intensity": 0, "raman_active": true, "kinetic_energy": "O 80%, As 17%", "motion": "bends BAs₄O₁₆ groups"}, {"frequency_cm-1": 250, "symmetry": "B (∥ c)", "relative_intensity": 0, "raman_active": true, "kinetic_energy": "O 71%, As 27%", "motion": "bends BAs₄O₁₆ groups"}, {"frequency_cm-1": 268, "symmetry": "B (∥ c)", "relative_intensity": 1, "raman_active": true, "kinetic_energy": "O 89%", "motion": "bends BAs₄O₁₆ groups"}, {"frequency_cm-1": 269, "symmetry": "A", "relative_intensity": null, "raman_active": true, "kinetic_energy": "O 89%", "motion": "bends BAs₄O₁₆ groups"}, {"frequency_cm-1": 301, "symmetry": "B (∥ c)", "relative_intensity": 4, "raman_active": true, "kinetic_energy": "O 85%", "motion": "bends AsO₄ groups"}, {"frequency_cm-1": 309, "symmetry": "E (⊥ c)", "relative_intensity": 8, "raman_active": true, "kinetic_energy": "O 79%, As 20%", "motion": "bends BAs₄O₁₆ groups"}, {"frequency_cm-1": 316, "symmetry": "E (⊥ c)", "relative_intensity": 0, "raman_active": true, "kinetic_energy": "O 98%", "motion": "bends BAs₄O₁₆ groups"}, {"frequency_cm-1": 333, "symmetry": "B (∥ c)", "relative_intensity": 0, "raman_active": true, "kinetic_energy": "O 77%, As 22%", "motion": "bends BAs₄O₁₆ groups"}, {"frequency_cm-1": 336, "symmetry": "A", "relative_intensity": null, "raman_active": true, "kinetic_energy": "O 81%, As 18%", "motion": "bends BAs₄O₁₆ groups"}, {"frequency_cm-1": 345, "symmetry": "E (⊥ c)", "relative_intensity": 37, "raman_active": true, "kinetic_energy": "O 69%, As 29%", "motion": "bends BAs₄O₁₆ groups"}, {"frequency_cm-1": 347, "symmetry": "A", "relative_intensity": null, "raman_active": true, "kinetic_energy": "O 89%", "motion": "bends BAs₄O₁₆ groups"}, {"frequency_cm-1": 351, "symmetry": "B (∥ c)", "relative_intensity": 0, "raman_active": true, "kinetic_energy": "O 86%", "motion": "bends BAs₄O₁₆ groups"}, {"frequency_cm-1": 369, "symmetry": "B (∥ c)", "relative_intensity": 9, "raman_active": true, "kinetic_energy": "O 83%", "motion": "bends BAs₄O₁₆ groups"}, {"frequency_cm-1": 376, "symmetry": "E (⊥ c)", "relative_intensity": 18, "raman_active": true, "kinetic_energy": "O 73%, As 25%", "motion": "bends BAs₄O₁₆ groups"}, {"frequency_cm-1": 388, "symmetry": "A", "relative_intensity": null, "raman_active": true, "kinetic_energy": "O 91%", "motion": "stretches Pb–O"}, {"frequency_cm-1": 395, "symmetry": "E (⊥ c)", "relative_intensity": 2, "raman_active": true, "kinetic_energy": "O 75%, As 24%", "motion": "bends AsO₄ groups"}, {"frequency_cm-1": 400, "symmetry": "B (∥ c)", "relative_intensity": 39, "raman_active": true, "kinetic_energy": "O 76%, As 23%", "motion": "bends BAs₄O₁₆ groups"}, {"frequency_cm-1": 406, "symmetry": "A", "relative_intensity": null, "raman_active": true, "kinetic_energy": "O 77%, As 22%", "motion": "bends BAs₄O₁₆ groups"}, {"frequency_cm-1": 420, "symmetry": "A", "relative_intensity": null, "raman_active": true, "kinetic_energy": "O 93%", "motion": "bends BAs₄O₁₆ groups"}, {"frequency_cm-1": 438, "symmetry": "E (⊥ c)", "relative_intensity": 21, "raman_active": true, "kinetic_energy": "O 71%, As 22%", "motion": "bends BAs₄O₁₆ groups"}, {"frequency_cm-1": 448, "symmetry": "B (∥ c)", "relative_intensity": 0, "raman_active": true, "kinetic_energy": "O 89%", "motion": "bends AsO₄ groups"}, {"frequency_cm-1": 524, "symmetry": "A", "relative_intensity": null, "raman_active": true, "kinetic_energy": "O 85%, As 15%", "motion": "stretches As–O"}, {"frequency_cm-1": 577, "symmetry": "B (∥ c)", "relative_intensity": 0, "raman_active": true, "kinetic_energy": "O 94%", "motion": "bends BAs₄O₁₆ groups"}, {"frequency_cm-1": 714, "symmetry": "B (∥ c)", "relative_intensity": 1, "raman_active": true, "kinetic_energy": "O 66%, B 21%", "motion": "stretches As–O"}, {"frequency_cm-1": 771, "symmetry": "E (⊥ c)", "relative_intensity": 100, "raman_active": true, "kinetic_energy": "O 84%, As 15%", "motion": "stretches As–O"}, {"frequency_cm-1": 772, "symmetry": "B (∥ c)", "relative_intensity": 0, "raman_active": true, "kinetic_energy": "O 85%", "motion": "stretches As–O"}, {"frequency_cm-1": 776, "symmetry": "E (⊥ c)", "relative_intensity": 12, "raman_active": true, "kinetic_energy": "O 80%, As 17%", "motion": "stretches As–O antisymmetrically"}, {"frequency_cm-1": 781, "symmetry": "E (⊥ c)", "relative_intensity": 7, "raman_active": true, "kinetic_energy": "O 83%", "motion": "stretches As–O"}, {"frequency_cm-1": 785, "symmetry": "B (∥ c)", "relative_intensity": 58, "raman_active": true, "kinetic_energy": "O 80%, As 19%", "motion": "stretches As–O antisymmetrically"}, {"frequency_cm-1": 795, "symmetry": "A", "relative_intensity": null, "raman_active": true, "kinetic_energy": "O 87%", "motion": "stretches As–O"}, {"frequency_cm-1": 810, "symmetry": "B (∥ c)", "relative_intensity": 6, "raman_active": true, "kinetic_energy": "O 84%, As 15%", "motion": "stretches As–O"}, {"frequency_cm-1": 811, "symmetry": "E (⊥ c)", "relative_intensity": 5, "raman_active": true, "kinetic_energy": "O 82%, As 17%", "motion": "stretches As–O antisymmetrically"}, {"frequency_cm-1": 811, "symmetry": "A", "relative_intensity": null, "raman_active": true, "kinetic_energy": "O 82%, As 18%", "motion": "stretches As–O antisymmetrically"}, {"frequency_cm-1": 819, "symmetry": "A", "relative_intensity": null, "raman_active": true, "kinetic_energy": "O 98%", "motion": "stretches As–O symmetrically"}, {"frequency_cm-1": 844, "symmetry": "E (⊥ c)", "relative_intensity": 64, "raman_active": true, "kinetic_energy": "O 78%, As 18%", "motion": "stretches As–O antisymmetrically"}, {"frequency_cm-1": 869, "symmetry": "A", "relative_intensity": null, "raman_active": true, "kinetic_energy": "O 86%", "motion": "stretches As–O"}, {"frequency_cm-1": 870, "symmetry": "B (∥ c)", "relative_intensity": 17, "raman_active": true, "kinetic_energy": "O 77%, As 19%", "motion": "stretches As–O antisymmetrically"}, {"frequency_cm-1": 964, "symmetry": "A", "relative_intensity": null, "raman_active": true, "kinetic_energy": "O 96%", "motion": "stretches B–O symmetrically"}, {"frequency_cm-1": 969, "symmetry": "B (∥ c)", "relative_intensity": 21, "raman_active": true, "kinetic_energy": "B 58%, O 42%", "motion": "stretches B–O antisymmetrically"}, {"frequency_cm-1": 988, "symmetry": "E (⊥ c)", "relative_intensity": 50, "raman_active": true, "kinetic_energy": "B 62%, O 37%", "motion": "stretches B–O antisymmetrically"}]}, "structure": {"cell": {"a": 7.226, "c": 9.739}, "sites": [["Pb", "2g", 0, 0.5, 0.5313], ["Pb", "4h", 0.3353, 0.277, 0.8242], ["B", "1a", 0, 0, 0], ["As", "1d", 0.5, 0.5, 0.5], ["As", "4h", 0.226, 0.1975, 0.1979], ["O", "4h", 0.1397, 0.3572, 0.303], ["O", "4h", -0.005, 0.7186, 0.7276], ["O", "4h", 0.0457, 0.1647, 0.0811], ["O", "4h", 0.4187, 0.6735, 0.3999], ["O", "4h", 0.3998, 0.2931, 0.1051]], "relaxed_in": "r²SCAN", "starting_structure": "a calculated one from the Materials Project"}, "ground_state": {"method": "r²SCAN", "program": "dft", "energy_above_hull_meV_per_atom": 0, "magnetic_order": "none"}, "notes_on_the_results": {"notes": ["The Born charges, as means over directions and each element's atoms, are 3.30 for Pb, 2.89 for B, 3.72 for As and −2.07 for O. A line's dipole needn't follow from the mean Born charges, since their principal values run from 1.89 to 4.08 for Pb and from −3.18 to −0.84 for O.", "The polar mode at 20 cm⁻¹ is so soft that a small error in the forces would move it far.", "The lowest vibration at Γ, at 20 cm⁻¹, is too near zero to tell whether the crystal would distort.", "The remaining notes are on the crystal's structure and ground state.", "The crystal's relaxation moved far from the starting structure.", "The ground state's band edges weren't searched for again with spin–orbit coupling, so its gap with that may be too wide."]}, "run_times": {"this_property": ["r²SCAN DFPT Γ-point phonons, permittivity and Born charges with their ground state (32 atoms, 36 k-points, further k-points of its own for the field's response): 3.6 min on 16 vCPUs (Intel Xeon)."]}}